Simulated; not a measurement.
{"formula": "Ca4O(PO4)2", "space_group": "P2_1", "property": "band gap", "method": {"name": "HSE06, without phonons or spin–orbit coupling, but for the values that name the coupling", "program": "dft"}, "notes": ["Coordinates of k are in the reciprocal axes of the conventional cell."], "structure": {"cell": {"a": 6.999, "b": 11.944, "c": 9.432, "beta": 90.85}, "sites": [["Ca", "2a", 0.0133, 0, 0.3628], ["Ca", "2a", 0.0324, 0.7748, 0.8935], ["Ca", "2a", 0.2301, 0.2348, 0.4683], ["Ca", "2a", 0.248, 0.5098, 0.0127], ["Ca", "2a", 0.2583, 0.0395, 0.7436], ["Ca", "2a", 0.2708, 0.7312, 0.2526], ["Ca", "2a", 0.4675, 0.2297, 0.1027], ["Ca", "2a", 0.4867, 0.9848, 0.4127], ["P", "2a", 0.2319, 0.3229, 0.7852], ["P", "2a", 0.239, 0.008, 0.0895], ["P", "2a", 0.2368, 0.4726, 0.3198], ["P", "2a", 0.2904, 0.7571, 0.6248], ["O", "2a", 0.0425, 0.2985, 0.7064], ["O", "2a", 0.0797, 0.5491, 0.2612], ["O", "2a", 0.0825, 0.958, 0.9929], ["O", "2a", 0.096, 0.6955, 0.6263], ["O", "2a", 0.1653, 0.1172, 0.1596], ["O", "2a", 0.2089, 0.4347, 0.4745], ["O", "2a", 0.2288, 0.2952, 0.9446], ["O", "2a", 0.2309, 0.0592, 0.5099], ["O", "2a", 0.2476, 0.3655, 0.227], ["O", "2a", 0.2645, 0.6932, 0.0156], ["O", "2a", 0.2705, 0.4509, 0.774], ["O", "2a", 0.2901, 0.9293, 0.2137], ["O", "2a", 0.2891, 0.8419, 0.75], ["O", "2a", 0.3276, 0.8143, 0.4835], ["O", "2a", 0.3851, 0.2528, 0.7113], ["O", "2a", 0.4137, 0.0373, -0.0014], ["O", "2a", 0.4218, 0.5406, 0.314], ["O", "2a", 0.4585, 0.6748, 0.6578]], "relaxed_in": "r²SCAN", "starting_structure": "a measured one from the Crystallography Open Database"}, "values": {"band_gap_eV": 6.19, "gap_type": "direct", "valence_top_at": "Γ", "conduction_bottom_at": "Γ", "least_direct_gap_eV": 6.19, "band_gap_with_spin_orbit_eV": 6.19}, "ground_state": {"method": "r²SCAN", "program": "dft", "energy_above_hull_meV_per_atom": 0, "band_gap_eV": 5.13, "magnetic_order": "none"}, "notes_on_the_results": {"notes": ["The valence bands are as high at the zone-boundary point k = (0, 0, 0.5), to within 0.01 eV.", "Spin–orbit coupling doesn't change the gap in r²SCAN on this structure, and so is taken not to change HSE06's."], "on_the_method": {"known_error": "In our tests on 19 crystals other than halides to which it gave over 6 eV, HSE06 missed the measured gap, mostly an edge of absorption, by 0.65 eV on average, and was usually too narrow."}}, "run_times": {"this_property": ["HSE06 single point with band energies (60 atoms, 8 k-points, bands at 4 k-points): 79 s on 32 vCPUs (AMD EPYC).", "r²SCAN+SOC single point with band energies (60 atoms, 12 k-points, with a search for the band edges over many further k-points): 8.1 min on 16 vCPUs (AMD EPYC).", "Together these used 2.9 vCPU-hours.", "Of these, the runs added for a study of the band edges with spin–orbit coupling (methods run: r²SCAN+SOC) used 2.2 vCPU-hours.", "A calculation may also rest on runs that weren't added for it."]}}